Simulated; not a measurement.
{"material": "amorphous Ge₀.₈B₀.₂O₁.₉ on GaN", "family": "amorphous insulators on GaN and silicon carbide", "design": {"channel": "GaN", "host": "Ge", "guest": "B", "share": 0.2, "nitrogen": 0}, "what": "one periodic stack of amorphous Ge₀.₈B₀.₂O₁.₉ and GaN(0001), with two interfaces", "formula": "Ga120B8Ge32H18N120O85", "method": "Quenched from the melt with the learned potential PET-MAD, and partly relaxed in r²SCAN with the channel's inner planes held. The barriers use this stack's line-up, HSE06 edges for the channel, and dielectric-dependent PBE0 edges for the vibrating glass. The channel is two mirrored halves, whose backs are capped with hydrogen and face each other across a gap.", "check_against_measurements": {"summary": "Barriers for holes were compared with 18 photoemission values from three groups, mostly of simple oxides on GaN. A change of insulator within one group's values was 0.63 eV off, against 1.03 eV for predicting no change, but among the metal oxides alone it was hardly better than predicting no change. Barriers for electrons failed the same check (1.6 eV off, no better than no change), and oxynitrides, the interface's own dipole and the other properties are unchecked.", "properties": {"barrier for holes": {"bar": "missed, with an error in a change of 0.63 eV, where 0.5 was allowed and predicting no change gives 1.03", "least_change_taken_as_resolved": "0.65 eV"}}, "failed": {"barrier for electrons": "an error in a change of 1.63 eV, against a bar of 0.50 and 1.60 for predicting no change"}}, "known_limit": "Against 12 measured cases on GaN and SiC, ten of this method's conduction edges were within about 0.8 eV, as often high as low. MgO's was about 3 eV too low, and that of an oxide of Al and Ti 1.5 eV too high. So a change in the barrier for electrons between insulators was no better than predicting none.", "caveats": ["By our own rule, a cell is partly crystallised if its cations' strongest Bragg peak is over half a perfect crystal's. Glassy ones have 0.15 to 0.4 of it, and some lie between.", "The hybrid's gaps of these glasses can miss those of real films by about 2 eV either way. Silica's is 9.9 eV against a measured 8.9 (Afanas'ev and Stesmans, 2000), and MgO's barriers on GaN are 2.3 eV for holes and 0.1 for electrons, against a measured 1.2 and 2.8 (Supardan and colleagues, 2019)."], "quench_ps": 14.1, "partly_crystallised": false, "strongest_bragg_peak_of_the_cations": 0.177, "barriers_ev": {"electrons": 1.503, "holes": 2.672}, "r2scan_gap_at_one_k_point_ev": 2.381, "largest_force_left_ev_angstrom": 0.144, "structure_from_learned_potential": {"lattice_angstrom": [[9.567, 5.524, 0.0], [-9.567, 5.524, 0.0], [0.0, 0.0, 47.704]], "sites_fractional": [["Ga", 0.0026, 0.5121, 0.5862], ["Ga", 0.1699, 0.839, 0.5909], ["Ga", 0.0057, 0.003, 0.5883], ["Ga", 0.1627, 0.3342, 0.5888], ["Ga", 0.3357, 0.6658, 0.5899], ["Ga", 0.3442, 0.1636, 0.5853], ["Ga", 0.508, 0.498, 0.5865], ["Ga", 0.6632, 0.8402, 0.588], ["Ga", 0.5052, 0.0063, 0.5897], ["Ga", 0.674, 0.3411, 0.5898], ["Ga", 0.8276, 0.679, 0.5899], ["Ga", 0.8345, 0.1654, 0.5841], ["N", 0.1732, 0.6742, 0.5757], ["N", 0.3335, 0.9955, 0.5739], ["N", 0.1753, 0.1724, 0.5761], ["N", 0.3355, 0.4966, 0.5761], ["N", 0.4924, 0.8328, 0.5741], ["N", 0.5038, 0.3297, 0.5731], ["N", 0.6618, 0.6731, 0.5738], ["N", 0.8375, 0.9996, 0.574], ["N", 0.67, 0.1707, 0.5743], ["N", 0.8327, 0.5115, 0.5756], ["N", 0.0037, 0.835, 0.5754], ["N", 0.0002, 0.3383, 0.5738], ["Ga", 0.1689, 0.6692, 0.5344], ["Ga", 0.3331, 0.998, 0.5335], ["Ga", 0.1676, 0.1676, 0.5341], ["Ga", 0.3338, 0.5, 0.5344], ["Ga", 0.4986, 0.8331, 0.5339], ["Ga", 0.5007, 0.3327, 0.5329], ["Ga", 0.6667, 0.6681, 0.5335], ["Ga", 0.8335, 0.9987, 0.5333], ["Ga", 0.6656, 0.1668, 0.5337], ["Ga", 0.8323, 0.5016, 0.5343], ["Ga", 0.0009, 0.8329, 0.5345], ["Ga", 0.0004, 0.3343, 0.5332], ["N", 0.0, 0.5, 0.5203], ["N", 0.1667, 0.8333, 0.5203], ["N", 0.0, 0.0, 0.5203], ["N", 0.1667, 0.3333, 0.5203], ["N", 0.3333, 0.6667, 0.5203], ["N", 0.3333, 0.1667, 0.5203], ["N", 0.5, 0.5, 0.5203], ["N", 0.6667, 0.8333, 0.5203], ["N", 0.5, 0.0, 0.5203], ["N", 0.6667, 0.3333, 0.5203], ["N", 0.8333, 0.6667, 0.5203], ["N", 0.8333, 0.1667, 0.5203], ["Ga", 0.0, 0.5, 0.4793], ["Ga", 0.1667, 0.8333, 0.4793], ["Ga", 0.0, 0.0, 0.4793], ["Ga", 0.1667, 0.3333, 0.4793], ["Ga", 0.3333, 0.6667, 0.4793], ["Ga", 0.3333, 0.1667, 0.4793], ["Ga", 0.5, 0.5, 0.4793], ["Ga", 0.6667, 0.8333, 0.4793], ["Ga", 0.5, 0.0, 0.4793], ["Ga", 0.6667, 0.3333, 0.4793], ["Ga", 0.8333, 0.6667, 0.4793], ["Ga", 0.8333, 0.1667, 0.4793], ["N", 0.1667, 0.6667, 0.4659], ["N", 0.3333, 1.0, 0.4659], ["N", 0.1667, 0.1667, 0.4659], ["N", 0.3333, 0.5, 0.4659], ["N", 0.5, 0.8333, 0.4659], ["N", 0.5, 0.3333, 0.4659], ["N", 0.6667, 0.6667, 0.4659], ["N", 0.8333, 1.0, 0.4659], ["N", 0.6667, 0.1667, 0.4659], ["N", 0.8333, 0.5, 0.4659], ["N", 0.0, 0.8333, 0.4659], ["N", 1.0, 0.3333, 0.4659], ["Ga", 0.1667, 0.6667, 0.4248], ["Ga", 0.3333, 1.0, 0.4248], ["Ga", 0.1667, 0.1667, 0.4248], ["Ga", 0.3333, 0.5, 0.4248], ["Ga", 0.5, 0.8333, 0.4248], ["Ga", 0.5, 0.3333, 0.4248], ["Ga", 0.6667, 0.6667, 0.4248], ["Ga", 0.8333, 1.0, 0.4248], ["Ga", 0.6667, 0.1667, 0.4248], ["Ga", 0.8333, 0.5, 0.4248], ["Ga", 0.0, 0.8333, 0.4248], ["Ga", 1.0, 0.3333, 0.4248], ["N", 0.0, 0.5, 0.4114], ["N", 0.1667, 0.8333, 0.4114], ["N", 0.0, 0.0, 0.4114], ["N", 0.1667, 0.3333, 0.4114], ["N", 0.3333, 0.6667, 0.4114], ["N", 0.3333, 0.1667, 0.4114], ["N", 0.5, 0.5, 0.4114], ["N", 0.6667, 0.8333, 0.4114], ["N", 0.5, 0.0, 0.4114], ["N", 0.6667, 0.3333, 0.4114], ["N", 0.8333, 0.6667, 0.4114], ["N", 0.8333, 0.1667, 0.4114], ["Ga", 0.0, 0.5, 0.3704], ["Ga", 0.1667, 0.8333, 0.3704], ["Ga", 0.0, 0.0, 0.3704], ["Ga", 0.1667, 0.3333, 0.3704], ["Ga", 0.3333, 0.6667, 0.3704], ["Ga", 0.3333, 0.1667, 0.3704], ["Ga", 0.5, 0.5, 0.3704], ["Ga", 0.6667, 0.8333, 0.3704], ["Ga", 0.5, 0.0, 0.3704], ["Ga", 0.6667, 0.3333, 0.3704], ["Ga", 0.8333, 0.6667, 0.3704], ["Ga", 0.8333, 0.1667, 0.3704], ["N", 0.1667, 0.6667, 0.357], ["N", 0.3333, 1.0, 0.357], ["N", 0.1667, 0.1667, 0.357], ["N", 0.3333, 0.5, 0.357], ["N", 0.5, 0.8333, 0.357], ["N", 0.5, 0.3333, 0.357], ["N", 0.6667, 0.6667, 0.357], ["N", 0.8333, 1.0, 0.357], ["N", 0.6667, 0.1667, 0.357], ["N", 0.8333, 0.5, 0.357], ["N", 0.0, 0.8333, 0.357], ["N", 1.0, 0.3333, 0.357], ["H", 0.3333, 1.0, 0.3356], ["H", 0.1667, 0.1667, 0.3356], ["H", 0.3333, 0.5, 0.3356], ["H", 0.5, 0.8333, 0.3356], ["H", 0.6667, 0.6667, 0.3356], ["H", 0.6667, 0.1667, 0.3356], ["H", 0.8333, 0.5, 0.3356], ["H", 0.0, 0.8333, 0.3356], ["H", 1.0, 0.3333, 0.3356], ["Ga", 0.0007, 0.4997, 0.9992], ["Ga", 0.1732, 0.8351, 0.9953], ["Ga", 0.0025, 0.0002, 0.9998], ["Ga", 0.1683, 0.3363, 0.0], ["Ga", 0.3352, 0.6688, 0.999], ["Ga", 0.3257, 0.1649, 0.9994], ["Ga", 0.512, 0.5094, 0.0006], ["Ga", 0.6642, 0.8375, 0.0021], ["Ga", 0.5073, 0.0059, 0.002], ["Ga", 0.6567, 0.3224, 0.9998], ["Ga", 0.84, 0.6697, 0.0003], ["Ga", 0.8423, 0.1694, 0.0015], ["N", 0.1672, 0.6692, 0.0119], ["N", 0.3365, 0.003, 0.0121], ["N", 0.163, 0.1703, 0.0147], ["N", 0.338, 0.5018, 0.0125], ["N", 0.4948, 0.8342, 0.015], ["N", 0.4955, 0.3329, 0.013], ["N", 0.6767, 0.6765, 0.0145], ["N", 0.8381, 0.0009, 0.0146], ["N", 0.6746, 0.1673, 0.0145], ["N", 0.8274, 0.4931, 0.0119], ["N", 0.0115, 0.8397, 0.0128], ["N", 0.0051, 0.3376, 0.0142], ["Ga", 0.1671, 0.6679, 0.0532], ["Ga", 0.3326, 0.9996, 0.0537], ["Ga", 0.1658, 0.1672, 0.0548], ["Ga", 0.3338, 0.5002, 0.0538], ["Ga", 0.4988, 0.833, 0.0551], ["Ga", 0.4989, 0.333, 0.0541], ["Ga", 0.6686, 0.6683, 0.0548], ["Ga", 0.8347, 0.0002, 0.0548], ["Ga", 0.668, 0.1667, 0.0551], ["Ga", 0.8327, 0.4986, 0.0537], ["Ga", 0.0028, 0.8352, 0.0538], ["Ga", 0.0012, 0.3341, 0.0546], ["N", 0.0, 0.5, 0.0679], ["N", 0.1667, 0.8333, 0.0679], ["N", 0.0, 0.0, 0.0679], ["N", 0.1667, 0.3333, 0.0679], ["N", 0.3333, 0.6667, 0.0679], ["N", 0.3333, 0.1667, 0.0679], ["N", 0.5, 0.5, 0.0679], ["N", 0.6667, 0.8333, 0.0679], ["N", 0.5, 0.0, 0.0679], ["N", 0.6667, 0.3333, 0.0679], ["N", 0.8333, 0.6667, 0.0679], ["N", 0.8333, 0.1667, 0.0679], ["Ga", 0.0, 0.5, 0.1089], ["Ga", 0.1667, 0.8333, 0.1089], ["Ga", 0.0, 0.0, 0.1089], ["Ga", 0.1667, 0.3333, 0.1089], ["Ga", 0.3333, 0.6667, 0.1089], ["Ga", 0.3333, 0.1667, 0.1089], ["Ga", 0.5, 0.5, 0.1089], ["Ga", 0.6667, 0.8333, 0.1089], ["Ga", 0.5, 0.0, 0.1089], ["Ga", 0.6667, 0.3333, 0.1089], ["Ga", 0.8333, 0.6667, 0.1089], ["Ga", 0.8333, 0.1667, 0.1089], ["N", 0.1667, 0.6667, 0.1223], ["N", 0.3333, 1.0, 0.1223], ["N", 0.1667, 0.1667, 0.1223], ["N", 0.3333, 0.5, 0.1223], ["N", 0.5, 0.8333, 0.1223], ["N", 0.5, 0.3333, 0.1223], ["N", 0.6667, 0.6667, 0.1223], ["N", 0.8333, 1.0, 0.1223], ["N", 0.6667, 0.1667, 0.1223], ["N", 0.8333, 0.5, 0.1223], ["N", 0.0, 0.8333, 0.1223], ["N", 1.0, 0.3333, 0.1223], ["Ga", 0.1667, 0.6667, 0.1633], ["Ga", 0.3333, 1.0, 0.1633], ["Ga", 0.1667, 0.1667, 0.1633], ["Ga", 0.3333, 0.5, 0.1633], ["Ga", 0.5, 0.8333, 0.1633], ["Ga", 0.5, 0.3333, 0.1633], ["Ga", 0.6667, 0.6667, 0.1633], ["Ga", 0.8333, 1.0, 0.1633], ["Ga", 0.6667, 0.1667, 0.1633], ["Ga", 0.8333, 0.5, 0.1633], ["Ga", 0.0, 0.8333, 0.1633], ["Ga", 1.0, 0.3333, 0.1633], ["N", 0.0, 0.5, 0.1767], ["N", 0.1667, 0.8333, 0.1767], ["N", 0.0, 0.0, 0.1767], ["N", 0.1667, 0.3333, 0.1767], ["N", 0.3333, 0.6667, 0.1767], ["N", 0.3333, 0.1667, 0.1767], ["N", 0.5, 0.5, 0.1767], ["N", 0.6667, 0.8333, 0.1767], ["N", 0.5, 0.0, 0.1767], ["N", 0.6667, 0.3333, 0.1767], ["N", 0.8333, 0.6667, 0.1767], ["N", 0.8333, 0.1667, 0.1767], ["Ga", 0.0, 0.5, 0.2178], ["Ga", 0.1667, 0.8333, 0.2178], ["Ga", 0.0, 0.0, 0.2178], ["Ga", 0.1667, 0.3333, 0.2178], ["Ga", 0.3333, 0.6667, 0.2178], ["Ga", 0.3333, 0.1667, 0.2178], ["Ga", 0.5, 0.5, 0.2178], ["Ga", 0.6667, 0.8333, 0.2178], ["Ga", 0.5, 0.0, 0.2178], ["Ga", 0.6667, 0.3333, 0.2178], ["Ga", 0.8333, 0.6667, 0.2178], ["Ga", 0.8333, 0.1667, 0.2178], ["N", 0.1667, 0.6667, 0.2312], ["N", 0.3333, 1.0, 0.2312], ["N", 0.1667, 0.1667, 0.2312], ["N", 0.3333, 0.5, 0.2312], ["N", 0.5, 0.8333, 0.2312], ["N", 0.5, 0.3333, 0.2312], ["N", 0.6667, 0.6667, 0.2312], ["N", 0.8333, 1.0, 0.2312], ["N", 0.6667, 0.1667, 0.2312], ["N", 0.8333, 0.5, 0.2312], ["N", 0.0, 0.8333, 0.2312], ["N", 1.0, 0.3333, 0.2312], ["H", 0.3333, 1.0, 0.2526], ["H", 0.1667, 0.1667, 0.2526], ["H", 0.3333, 0.5, 0.2526], ["H", 0.5, 0.8333, 0.2526], ["H", 0.6667, 0.6667, 0.2526], ["H", 0.6667, 0.1667, 0.2526], ["H", 0.8333, 0.5, 0.2526], ["H", 0.0, 0.8333, 0.2526], ["H", 1.0, 0.3333, 0.2526], ["O", 0.1226, 0.3595, 0.6271], ["O", 0.6361, 0.0929, 0.664], ["O", 0.9187, 0.3171, 0.6723], ["O", 0.0976, 0.8225, 0.7682], ["O", 0.5786, 0.303, 0.7364], ["Ge", 0.63, 0.5332, 0.7886], ["O", 0.8729, 0.1313, 0.7576], ["Ge", 0.1661, 0.7952, 0.8627], ["O", 0.5958, 0.559, 0.7186], ["O", 0.4783, 0.1276, 0.6186], ["O", 0.9877, 0.6045, 0.8083], ["O", 0.1683, 0.3302, 0.9583], ["Ge", 0.8519, 0.2686, 0.7449], ["Ge", 0.9157, 0.7907, 0.9398], ["O", 0.8015, 0.683, 0.9138], ["O", 0.5855, 0.5629, 0.9649], ["O", 0.4643, 0.544, 0.9219], ["Ge", 0.5968, 0.2098, 0.6463], ["O", 0.4225, 0.3259, 0.8777], ["O", 0.5597, 0.3169, 0.6675], ["O", 0.6178, 0.6074, 0.67], ["O", 0.2412, 0.8542, 0.9582], ["Ge", 0.5419, 0.4522, 0.6514], ["O", 0.8454, 0.3176, 0.8705], ["O", 0.5098, 0.8157, 0.8288], ["O", 0.6962, 0.9127, 0.7179], ["O", 0.3727, 0.6712, 0.9623], ["O", 0.9179, 0.6825, 0.9654], ["O", 0.8846, 0.8885, 0.7564], ["O", 0.206, 0.1021, 0.9666], ["Ge", 0.8397, 0.4971, 0.7885], ["Ge", 0.9126, 0.8904, 0.6462], ["Ge", 0.7706, 0.9524, 0.7509], ["O", 0.3552, 0.6453, 0.6281], ["B", 0.5773, 0.6241, 0.6963], ["O", 0.927, 0.5042, 0.9036], ["O", 0.4675, 0.8809, 0.7108], ["B", 0.4064, 0.9538, 0.7016], ["O", 0.0671, 0.1926, 0.6962], ["O", 0.3369, 0.3199, 0.7157], ["Ge", 0.0801, 0.4103, 0.9381], ["O", 0.179, 0.8793, 0.8301], ["Ge", 0.6401, 0.8203, 0.8077], ["O", 0.2093, 0.5348, 0.9161], ["Ge", 0.8575, 0.6029, 0.8889], ["O", 0.7648, 0.965, 0.9146], ["Ge", 0.2707, 0.4898, 0.6462], ["O", 0.5162, 0.7048, 0.6984], ["O", 0.1712, 0.2183, 0.9085], ["Ge", 0.1318, 0.7695, 0.8], ["Ge", 0.0593, 0.3464, 0.6943], ["O", 0.1545, 0.0333, 0.7299], ["Ge", 0.2473, 0.2295, 0.9409], ["O", 0.0656, 0.9051, 0.9214], ["Ge", 0.0632, 0.9569, 0.7606], ["O", 0.2636, 0.8732, 0.8933], ["O", 0.2809, 0.3159, 0.8158], ["Ge", 0.4919, 0.3981, 0.7346], ["O", 0.2084, 0.4905, 0.6801], ["O", 0.0061, 0.8475, 0.6703], ["O", 0.7627, 0.1431, 0.8221], ["O", 0.6056, 0.4763, 0.6174], ["B", 0.4962, 0.4891, 0.9442], ["O", 0.6284, 0.6576, 0.8105], ["O", 0.6405, 0.9013, 0.968], ["O", 0.9557, 0.3088, 0.9125], ["Ge", 0.603, 0.9461, 0.9038], ["Ge", 0.2299, 0.9231, 0.9262], ["O", 0.5589, 0.2002, 0.9691], ["B", 0.2748, 0.4181, 0.8311], ["O", 0.7115, 0.5074, 0.8678], ["O", 0.2758, 0.7475, 0.7947], ["O", 0.248, 0.106, 0.6724], ["O", 0.4636, 0.7776, 0.9032], ["O", 0.0125, 0.5215, 0.6248], ["Ge", 0.5299, 0.1769, 0.9331], ["O", 0.6947, 0.1811, 0.7257], ["O", 0.9927, 0.1829, 0.8202], ["Ge", 0.133, 0.1505, 0.8193], ["O", 0.805, 0.7601, 0.6225], ["Ge", 0.2034, 0.1583, 0.7035], ["O", 0.6295, 0.3151, 0.9106], ["O", 0.6387, 0.011, 0.8703], ["O", 0.898, 0.9208, 0.9608], ["O", 0.0047, 0.3806, 0.7261], ["Ge", 0.5826, 0.3385, 0.876], ["B", 0.559, 0.8336, 0.7095], ["Ge", 0.9369, 0.3527, 0.6367], ["O", 0.2925, 0.8881, 0.6842], ["O", 0.1362, 0.0631, 0.7899], ["O", 0.2032, 0.883, 0.6285], ["O", 0.6256, 0.8629, 0.773], ["B", 0.908, 0.3761, 0.8955], ["O", 0.1536, 0.1054, 0.8541], ["B", 0.5749, 0.1895, 0.724], ["O", 0.476, 0.4421, 0.7691], ["Ge", 0.7082, 0.1727, 0.8541], ["O", 0.6811, 0.4285, 0.8082], ["O", 0.7496, 0.3285, 0.6272], ["Ge", 0.3809, 0.6427, 0.9273], ["Ge", 0.3314, 0.6984, 0.8248], ["O", 0.3516, 0.1068, 0.9236], ["O", 0.2326, 0.3958, 0.8588], ["O", 0.7833, 0.5921, 0.7671], ["Ge", 0.1886, 0.9295, 0.6625], ["O", 0.0187, 0.4808, 0.9621], ["O", 0.3644, 0.3987, 0.647], ["Ge", 0.7953, 0.0011, 0.95], ["O", 0.4248, 0.3443, 0.9478], ["O", 0.8783, 0.1688, 0.9635], ["B", 0.8533, 0.0911, 0.8201], ["O", 0.8595, 0.3648, 0.774], ["O", 0.9888, 0.7297, 0.8685], ["Ge", 0.7316, 0.0287, 0.6456], ["O", 0.0316, 0.0308, 0.6259], ["O", 0.8071, 0.9505, 0.8187], ["O", 0.3119, 0.5371, 0.8171], ["O", 0.5634, 0.0403, 0.9278], ["O", 0.4554, 0.0895, 0.711], ["O", 0.5728, 0.2108, 0.8531], ["O", 0.6232, 0.9293, 0.6185], ["Ge", 0.2446, 0.258, 0.8747], ["O", 0.8069, 0.9482, 0.6639], ["O", 0.8614, 0.1732, 0.6241], ["O", 0.2304, 0.6828, 0.8542]]}, "structure_after_r2scan": {"lattice_angstrom": [[9.567, 5.524, 0.0], [-9.567, 5.524, 0.0], [0.0, 0.0, 47.704]], "sites_fractional": [["Ga", 0.001, 0.5087, 0.5867], ["Ga", 0.168, 0.836, 0.5907], ["Ga", 0.0032, 0.9996, 0.5884], ["Ga", 0.1612, 0.3324, 0.5889], ["Ga", 0.334, 0.6629, 0.5905], ["Ga", 0.3401, 0.1616, 0.5847], ["Ga", 0.5068, 0.4946, 0.5871], ["Ga", 0.661, 0.8365, 0.5878], ["Ga", 0.5006, 0.004, 0.5889], ["Ga", 0.672, 0.3376, 0.5901], ["Ga", 0.8274, 0.6758, 0.5901], ["Ga", 0.8321, 0.1612, 0.5843], ["N", 0.1715, 0.6709, 0.5759], ["N", 0.33, 0.9937, 0.5735], ["N", 0.1719, 0.1699, 0.5761], ["N", 0.3348, 0.4946, 0.5763], ["N", 0.4903, 0.831, 0.5744], ["N", 0.5023, 0.3268, 0.5732], ["N", 0.6608, 0.6698, 0.5742], ["N", 0.8354, 0.9964, 0.5739], ["N", 0.6684, 0.1677, 0.5743], ["N", 0.8313, 0.5081, 0.5758], ["N", 0.0021, 0.8325, 0.5753], ["N", 0.9982, 0.3352, 0.5741], ["Ga", 0.1687, 0.6688, 0.5346], ["Ga", 0.3326, 0.9978, 0.5332], ["Ga", 0.167, 0.1674, 0.5341], ["Ga", 0.3338, 0.4998, 0.5346], ["Ga", 0.498, 0.8329, 0.534], ["Ga", 0.5009, 0.3327, 0.5329], ["Ga", 0.6666, 0.6678, 0.5337], ["Ga", 0.8334, 0.9985, 0.5333], ["Ga", 0.6658, 0.1667, 0.5337], ["Ga", 0.8323, 0.5014, 0.5345], ["Ga", 0.0006, 0.8325, 0.5345], ["Ga", 0.0001, 0.3341, 0.5333], ["N", 0.0, 0.5, 0.5203], ["N", 0.1667, 0.8333, 0.5203], ["N", 0.0, 0.0, 0.5203], ["N", 0.1667, 0.3333, 0.5203], ["N", 0.3333, 0.6667, 0.5203], ["N", 0.3333, 0.1667, 0.5203], ["N", 0.5, 0.5, 0.5203], ["N", 0.6667, 0.8333, 0.5203], ["N", 0.5, 0.0, 0.5203], ["N", 0.6667, 0.3333, 0.5203], ["N", 0.8333, 0.6667, 0.5203], ["N", 0.8333, 0.1667, 0.5203], ["Ga", 0.0, 0.5, 0.4793], ["Ga", 0.1667, 0.8333, 0.4793], ["Ga", 0.0, 0.0, 0.4793], ["Ga", 0.1667, 0.3333, 0.4793], ["Ga", 0.3333, 0.6667, 0.4793], ["Ga", 0.3333, 0.1667, 0.4793], ["Ga", 0.5, 0.5, 0.4793], ["Ga", 0.6667, 0.8333, 0.4793], ["Ga", 0.5, 0.0, 0.4793], ["Ga", 0.6667, 0.3333, 0.4793], ["Ga", 0.8333, 0.6667, 0.4793], ["Ga", 0.8333, 0.1667, 0.4793], ["N", 0.1667, 0.6667, 0.4659], ["N", 0.3333, 1.0, 0.4659], ["N", 0.1667, 0.1667, 0.4659], ["N", 0.3333, 0.5, 0.4659], ["N", 0.5, 0.8333, 0.4659], ["N", 0.5, 0.3333, 0.4659], ["N", 0.6667, 0.6667, 0.4659], ["N", 0.8333, 1.0, 0.4659], ["N", 0.6667, 0.1667, 0.4659], ["N", 0.8333, 0.5, 0.4659], ["N", 0.0, 0.8333, 0.4659], ["N", 1.0, 0.3333, 0.4659], ["Ga", 0.1667, 0.6667, 0.4248], ["Ga", 0.3333, 1.0, 0.4248], ["Ga", 0.1667, 0.1667, 0.4248], ["Ga", 0.3333, 0.5, 0.4248], ["Ga", 0.5, 0.8333, 0.4248], ["Ga", 0.5, 0.3333, 0.4248], ["Ga", 0.6667, 0.6667, 0.4248], ["Ga", 0.8333, 1.0, 0.4248], ["Ga", 0.6667, 0.1667, 0.4248], ["Ga", 0.8333, 0.5, 0.4248], ["Ga", 0.0, 0.8333, 0.4248], ["Ga", 1.0, 0.3333, 0.4248], ["N", 0.0, 0.5, 0.4114], ["N", 0.1667, 0.8333, 0.4114], ["N", 0.0, 0.0, 0.4114], ["N", 0.1667, 0.3333, 0.4114], ["N", 0.3333, 0.6667, 0.4114], ["N", 0.3333, 0.1667, 0.4114], ["N", 0.5, 0.5, 0.4114], ["N", 0.6667, 0.8333, 0.4114], ["N", 0.5, 0.0, 0.4114], ["N", 0.6667, 0.3333, 0.4114], ["N", 0.8333, 0.6667, 0.4114], ["N", 0.8333, 0.1667, 0.4114], ["Ga", 0.0, 0.5, 0.3704], ["Ga", 0.1667, 0.8333, 0.3704], ["Ga", 0.0, 0.0, 0.3704], ["Ga", 0.1667, 0.3333, 0.3704], ["Ga", 0.3333, 0.6667, 0.3704], ["Ga", 0.3333, 0.1667, 0.3704], ["Ga", 0.5, 0.5, 0.3704], ["Ga", 0.6667, 0.8333, 0.3704], ["Ga", 0.5, 0.0, 0.3704], ["Ga", 0.6667, 0.3333, 0.3704], ["Ga", 0.8333, 0.6667, 0.3704], ["Ga", 0.8333, 0.1667, 0.3704], ["N", 0.1667, 0.6667, 0.357], ["N", 0.3333, 1.0, 0.357], ["N", 0.1667, 0.1667, 0.357], ["N", 0.3333, 0.5, 0.357], ["N", 0.5, 0.8333, 0.357], ["N", 0.5, 0.3333, 0.357], ["N", 0.6667, 0.6667, 0.357], ["N", 0.8333, 1.0, 0.357], ["N", 0.6667, 0.1667, 0.357], ["N", 0.8333, 0.5, 0.357], ["N", 0.0, 0.8333, 0.357], ["N", 1.0, 0.3333, 0.357], ["H", 0.3333, 1.0, 0.3356], ["H", 0.1667, 0.1667, 0.3356], ["H", 0.3333, 0.5, 0.3356], ["H", 0.5, 0.8333, 0.3356], ["H", 0.6667, 0.6667, 0.3356], ["H", 0.6667, 0.1667, 0.3356], ["H", 0.8333, 0.5, 0.3356], ["H", 0.0, 0.8333, 0.3356], ["H", 1.0, 0.3333, 0.3356], ["Ga", 0.9959, 0.4969, 0.9997], ["Ga", 0.1679, 0.8328, 0.9966], ["Ga", 0.0094, 0.0044, 0.0003], ["Ga", 0.1675, 0.335, 0.001], ["Ga", 0.3346, 0.6666, 0.9999], ["Ga", 0.3429, 0.1748, 0.0005], ["Ga", 0.5089, 0.5072, 0.0022], ["Ga", 0.6619, 0.8417, 0.0011], ["Ga", 0.5135, 0.0046, 0.9974], ["Ga", 0.6613, 0.3237, 0.0007], ["Ga", 0.8353, 0.6687, 0.0005], ["Ga", 0.8428, 0.169, 0.0003], ["N", 0.1647, 0.6653, 0.0118], ["N", 0.3376, 0.0013, 0.0108], ["N", 0.1754, 0.1732, 0.0141], ["N", 0.3358, 0.4993, 0.0133], ["N", 0.4921, 0.8315, 0.0156], ["N", 0.5052, 0.337, 0.0145], ["N", 0.6719, 0.6773, 0.0135], ["N", 0.8403, 0.0011, 0.0135], ["N", 0.6758, 0.1673, 0.0137], ["N", 0.8278, 0.4955, 0.013], ["N", 0.0062, 0.836, 0.013], ["N", 0.004, 0.3348, 0.0145], ["Ga", 0.1666, 0.6671, 0.0533], ["Ga", 0.3337, 0.9991, 0.053], ["Ga", 0.1678, 0.1678, 0.0547], ["Ga", 0.3331, 0.5001, 0.0543], ["Ga", 0.4985, 0.8332, 0.0551], ["Ga", 0.5005, 0.3334, 0.0551], ["Ga", 0.6681, 0.6691, 0.0545], ["Ga", 0.8345, 0.0001, 0.0543], ["Ga", 0.6675, 0.166, 0.0545], ["Ga", 0.8325, 0.499, 0.0541], ["Ga", 0.0018, 0.8341, 0.0539], ["Ga", 0.0003, 0.3335, 0.0548], ["N", 0.0, 0.5, 0.0679], ["N", 0.1667, 0.8333, 0.0679], ["N", 0.0, 0.0, 0.0679], ["N", 0.1667, 0.3333, 0.0679], ["N", 0.3333, 0.6667, 0.0679], ["N", 0.3333, 0.1667, 0.0679], ["N", 0.5, 0.5, 0.0679], ["N", 0.6667, 0.8333, 0.0679], ["N", 0.5, 0.0, 0.0679], ["N", 0.6667, 0.3333, 0.0679], ["N", 0.8333, 0.6667, 0.0679], ["N", 0.8333, 0.1667, 0.0679], ["Ga", 0.0, 0.5, 0.1089], ["Ga", 0.1667, 0.8333, 0.1089], ["Ga", 0.0, 0.0, 0.1089], ["Ga", 0.1667, 0.3333, 0.1089], ["Ga", 0.3333, 0.6667, 0.1089], ["Ga", 0.3333, 0.1667, 0.1089], ["Ga", 0.5, 0.5, 0.1089], ["Ga", 0.6667, 0.8333, 0.1089], ["Ga", 0.5, 0.0, 0.1089], ["Ga", 0.6667, 0.3333, 0.1089], ["Ga", 0.8333, 0.6667, 0.1089], ["Ga", 0.8333, 0.1667, 0.1089], ["N", 0.1667, 0.6667, 0.1223], ["N", 0.3333, 1.0, 0.1223], ["N", 0.1667, 0.1667, 0.1223], ["N", 0.3333, 0.5, 0.1223], ["N", 0.5, 0.8333, 0.1223], ["N", 0.5, 0.3333, 0.1223], ["N", 0.6667, 0.6667, 0.1223], ["N", 0.8333, 1.0, 0.1223], ["N", 0.6667, 0.1667, 0.1223], ["N", 0.8333, 0.5, 0.1223], ["N", 0.0, 0.8333, 0.1223], ["N", 1.0, 0.3333, 0.1223], ["Ga", 0.1667, 0.6667, 0.1633], ["Ga", 0.3333, 1.0, 0.1633], ["Ga", 0.1667, 0.1667, 0.1633], ["Ga", 0.3333, 0.5, 0.1633], ["Ga", 0.5, 0.8333, 0.1633], ["Ga", 0.5, 0.3333, 0.1633], ["Ga", 0.6667, 0.6667, 0.1633], ["Ga", 0.8333, 1.0, 0.1633], ["Ga", 0.6667, 0.1667, 0.1633], ["Ga", 0.8333, 0.5, 0.1633], ["Ga", 0.0, 0.8333, 0.1633], ["Ga", 1.0, 0.3333, 0.1633], ["N", 0.0, 0.5, 0.1767], ["N", 0.1667, 0.8333, 0.1767], ["N", 0.0, 0.0, 0.1767], ["N", 0.1667, 0.3333, 0.1767], ["N", 0.3333, 0.6667, 0.1767], ["N", 0.3333, 0.1667, 0.1767], ["N", 0.5, 0.5, 0.1767], ["N", 0.6667, 0.8333, 0.1767], ["N", 0.5, 0.0, 0.1767], ["N", 0.6667, 0.3333, 0.1767], ["N", 0.8333, 0.6667, 0.1767], ["N", 0.8333, 0.1667, 0.1767], ["Ga", 0.0, 0.5, 0.2178], ["Ga", 0.1667, 0.8333, 0.2178], ["Ga", 0.0, 0.0, 0.2178], ["Ga", 0.1667, 0.3333, 0.2178], ["Ga", 0.3333, 0.6667, 0.2178], ["Ga", 0.3333, 0.1667, 0.2178], ["Ga", 0.5, 0.5, 0.2178], ["Ga", 0.6667, 0.8333, 0.2178], ["Ga", 0.5, 0.0, 0.2178], ["Ga", 0.6667, 0.3333, 0.2178], ["Ga", 0.8333, 0.6667, 0.2178], ["Ga", 0.8333, 0.1667, 0.2178], ["N", 0.1667, 0.6667, 0.2312], ["N", 0.3333, 1.0, 0.2312], ["N", 0.1667, 0.1667, 0.2312], ["N", 0.3333, 0.5, 0.2312], ["N", 0.5, 0.8333, 0.2312], ["N", 0.5, 0.3333, 0.2312], ["N", 0.6667, 0.6667, 0.2312], ["N", 0.8333, 1.0, 0.2312], ["N", 0.6667, 0.1667, 0.2312], ["N", 0.8333, 0.5, 0.2312], ["N", 0.0, 0.8333, 0.2312], ["N", 1.0, 0.3333, 0.2312], ["H", 0.3333, 1.0, 0.2526], ["H", 0.1667, 0.1667, 0.2526], ["H", 0.3333, 0.5, 0.2526], ["H", 0.5, 0.8333, 0.2526], ["H", 0.6667, 0.6667, 0.2526], ["H", 0.6667, 0.1667, 0.2526], ["H", 0.8333, 0.5, 0.2526], ["H", 0.0, 0.8333, 0.2526], ["H", 1.0, 0.3333, 0.2526], ["O", 0.119, 0.3521, 0.6275], ["O", 0.6352, 0.0813, 0.6641], ["O", 0.9144, 0.3063, 0.6724], ["O", 0.0858, 0.8087, 0.7686], ["O", 0.5822, 0.301, 0.7322], ["Ge", 0.6108, 0.4985, 0.79], ["O", 0.8502, 0.1006, 0.7588], ["Ge", 0.12, 0.7612, 0.8638], ["O", 0.5658, 0.5574, 0.7228], ["O", 0.4767, 0.1151, 0.6187], ["O", 0.9753, 0.5803, 0.8072], ["O", 0.1373, 0.317, 0.9603], ["Ge", 0.8381, 0.2419, 0.7454], ["Ge", 0.847, 0.7539, 0.9377], ["O", 0.7416, 0.6404, 0.9114], ["O", 0.5466, 0.5141, 0.9646], ["O", 0.382, 0.4611, 0.9273], ["Ge", 0.595, 0.1966, 0.6462], ["O", 0.3654, 0.2817, 0.8797], ["O", 0.5496, 0.2979, 0.667], ["O", 0.6165, 0.5806, 0.6739], ["O", 0.1872, 0.82, 0.9582], ["Ge", 0.5349, 0.437, 0.6522], ["O", 0.7793, 0.2592, 0.873], ["O", 0.4838, 0.7754, 0.8303], ["O", 0.6799, 0.8847, 0.7185], ["O", 0.3757, 0.668, 0.963], ["O", 0.8672, 0.6593, 0.9637], ["O", 0.8669, 0.8605, 0.7545], ["O", 0.0855, 0.0379, 0.9644], ["Ge", 0.8249, 0.4701, 0.7886], ["Ge", 0.9107, 0.8793, 0.6467], ["Ge", 0.7495, 0.9216, 0.7517], ["O", 0.3473, 0.6374, 0.6288], ["B", 0.5635, 0.6108, 0.6972], ["O", 0.8634, 0.4562, 0.9042], ["O", 0.458, 0.8675, 0.7121], ["B", 0.3978, 0.9396, 0.7019], ["O", 0.0598, 0.1774, 0.696], ["O", 0.331, 0.3062, 0.7148], ["Ge", 0.0266, 0.3732, 0.9406], ["O", 0.1359, 0.8509, 0.8318], ["Ge", 0.6119, 0.7811, 0.8087], ["O", 0.1617, 0.5137, 0.9214], ["Ge", 0.8021, 0.5587, 0.8883], ["O", 0.7048, 0.9762, 0.9127], ["Ge", 0.2655, 0.4823, 0.6472], ["O", 0.5071, 0.6959, 0.694], ["O", 0.1184, 0.1896, 0.9108], ["Ge", 0.1112, 0.7523, 0.8009], ["Ge", 0.0513, 0.3308, 0.6949], ["O", 0.1476, 0.0267, 0.7323], ["Ge", 0.18, 0.1854, 0.9441], ["O", 0.0008, 0.8615, 0.9191], ["Ge", 0.0444, 0.9384, 0.7612], ["O", 0.2119, 0.847, 0.8943], ["O", 0.2316, 0.2848, 0.8176], ["Ge", 0.4836, 0.3844, 0.7345], ["O", 0.2009, 0.4773, 0.6812], ["O", 0.0032, 0.835, 0.6707], ["O", 0.7051, 0.0903, 0.8248], ["O", 0.5991, 0.4675, 0.6182], ["B", 0.4341, 0.427, 0.9499], ["O", 0.6038, 0.6203, 0.8117], ["O", 0.6182, 0.941, 0.9717], ["O", 0.9158, 0.2774, 0.9125], ["Ge", 0.5252, 0.9012, 0.9047], ["Ge", 0.1654, 0.8864, 0.9272], ["O", 0.5288, 0.172, 0.9693], ["B", 0.2285, 0.3883, 0.8331], ["O", 0.6534, 0.4615, 0.868], ["O", 0.2625, 0.7408, 0.7975], ["O", 0.2412, 0.0914, 0.6733], ["O", 0.4372, 0.721, 0.9049], ["O", 0.0084, 0.5138, 0.6253], ["Ge", 0.465, 0.1302, 0.9349], ["O", 0.6825, 0.1601, 0.7258], ["O", 0.9437, 0.1536, 0.8219], ["Ge", 0.0835, 0.1199, 0.8212], ["O", 0.8041, 0.7456, 0.6238], ["Ge", 0.195, 0.1431, 0.7041], ["O", 0.5651, 0.2586, 0.9106], ["O", 0.5355, 0.961, 0.871], ["O", 0.7918, 0.8599, 0.9556], ["O", 0.992, 0.3548, 0.7271], ["Ge", 0.5242, 0.2934, 0.8763], ["B", 0.545, 0.8159, 0.7088], ["Ge", 0.934, 0.3442, 0.6369], ["O", 0.2859, 0.8722, 0.6842], ["O", 0.0924, 0.0309, 0.7926], ["O", 0.2012, 0.8745, 0.6284], ["O", 0.6051, 0.8252, 0.7737], ["B", 0.8511, 0.3307, 0.8965], ["O", 0.0976, 0.0732, 0.8562], ["B", 0.5686, 0.1778, 0.7228], ["O", 0.4588, 0.4018, 0.7701], ["Ge", 0.6406, 0.1228, 0.8552], ["O", 0.6688, 0.3983, 0.8091], ["O", 0.747, 0.3199, 0.6274], ["Ge", 0.3373, 0.5953, 0.9302], ["Ge", 0.3027, 0.674, 0.8271], ["O", 0.283, 0.0752, 0.929], ["O", 0.1872, 0.3672, 0.8609], ["O", 0.7631, 0.563, 0.7679], ["Ge", 0.1845, 0.9166, 0.6626], ["O", 0.9559, 0.4408, 0.9635], ["O", 0.3602, 0.3925, 0.6476], ["Ge", 0.7549, 0.9957, 0.9474], ["O", 0.3527, 0.2846, 0.9597], ["O", 0.8711, 0.1584, 0.9615], ["B", 0.8069, 0.0533, 0.8226], ["O", 0.845, 0.3373, 0.7745], ["O", 0.9389, 0.6748, 0.8672], ["Ge", 0.7319, 0.0176, 0.646], ["O", 0.0271, 0.0202, 0.6261], ["O", 0.7749, 0.9159, 0.8205], ["O", 0.2676, 0.5075, 0.8188], ["O", 0.4544, 0.969, 0.9286], ["O", 0.4467, 0.0766, 0.7106], ["O", 0.5176, 0.1767, 0.8509], ["O", 0.6239, 0.914, 0.6196], ["Ge", 0.1896, 0.2245, 0.877], ["O", 0.8086, 0.9399, 0.6648], ["O", 0.8577, 0.1641, 0.6242], ["O", 0.204, 0.6648, 0.8564]]}, "definitions": "The barrier for holes is the channel's valence edge less the insulator's, and that for electrons is the insulator's conduction edge less the channel's. By our own rule, the glass's valence edge passes over one filled level for every 20 anions, which in oxides usually puts it 0.2 to 0.7 eV under the highest, and with nitrogen can put it further. Its conduction edge passes over up to as many empty levels that are spread over fewer than ten atoms.", "run_times": ["r²SCAN and HSE06 on the channel's crystal (4 atoms): 11 s on 16 vCPUs (Intel Xeon).", "melt, quench and vibrations of the glass with PET-MAD, 6 runs (116 atoms): 2,607 to 2,742 s each on 4 vCPUs (AMD EPYC).", "r²SCAN relaxation of the glass in the DFT code, 6 runs (116 atoms): 144 to 982 s each on 16 vCPUs (AMD EPYC, Intel Xeon).", "levels of the glass in the DFT code, once with HSE06 and twice with dielectric-dependent PBE0, 6 runs (116 atoms): 396 to 903 s each on 16 vCPUs (AMD EPYC, Intel Xeon).", "melt and quench of the insulator on the channel with PET-MAD, 10 runs (293 atoms): 1,197 to 1,933 s each on 16 vCPUs (AMD EPYC).", "r²SCAN relaxation of the stack in the DFT code, 10 runs (383 atoms): 331 to 1,830 s each on 16 vCPUs (AMD EPYC, Intel Xeon)."]}